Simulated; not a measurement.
{"formula": "LaCo5P3", "space_group": "Cmcm", "property": "magnetic moments under pressure", "method": {"name": "r²SCAN, from cells of slightly less and more volume with the shape and atoms relaxed, at 0 K", "program": "dft", "known_error": "In our tests of r²SCAN on three strongly magnetic metals, the net moment's fall with pressure was within 12% of the measured one in two of them, but three times too small in YFe₂, and in 29 crystals whose d ln m/d ln V was 1 or more, another meta-GGA found no magnetic order in half, and typically differed by a factor of two in the rest."}, "notes": ["The remaining notes are on the crystal's structure and ground state.", "r²SCAN can give a metal moments that are too large, or that the real one lacks, and can choose the wrong order."], "caution": "The crystal's structure or ground state is in some doubt; see the notes after the results.", "structure": {"cell": {"a": 3.623, "b": 11.489, "c": 11.32}, "sites": [["La", "4c", 0, 0.1638, 0.25], ["Co", "4a", 0, 0, 0], ["Co", "8f", 0, 0.1968, 0.5671], ["Co", "8f", 0, 0.45, 0.1479], ["P", "4c", 0, 0.8826, 0.25], ["P", "8f", 0, 0.3817, 0.535]], "relaxed_in": "r²SCAN", "starting_structure": "a calculated one from the Materials Project"}, "values": {"log_moment_slope_with_log_volume": 3.64, "hydrostatic_bulk_modulus_GPa": 173}, "ground_state": {"method": "r²SCAN", "program": "dft", "energy_above_hull_meV_per_atom": 0, "magnetic_order": "ferromagnetic"}, "notes_on_the_results": {"notes": ["With 2% less and more volume (steps of 0.02 in ln V), and the shape and atoms relaxed, in the same magnetic order, the pressure changes by +3.62 and −3.30 GPa, which is a bulk modulus of 173 GPa. Each 1% of volume changes a by 0.36%, b by 0.34% and c by 0.29%.", "The integral of the spin density's size, which is 0.48 μB per atom, changes by −7.43% when squeezed and by +7.11% when stretched, so d ln m/d ln V is 3.64. The net moment changes by −0.227 and +0.218 μB per formula unit.", "The remaining notes are on the crystal's structure and ground state.", "Learned potentials relaxed some other structures of this formula and put them higher, and DFT didn't calculate them, so one may still be lower."]}, "run_times": {"this_property": ["r²SCAN relaxation in a fixed cell, 6 runs (18 atoms, 450 k-points, spin-polarised): from 76 s (2 steps) to 2.4 min (5 steps) on 16 vCPUs (AMD EPYC), summing to 10 min."]}}